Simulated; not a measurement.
{"formula": "Ni3Si", "space_group": "I4/mmm", "property": "optical response and colour of a metal", "method": {"name": "r²SCAN", "program": "dft", "known_error": "In our tests on 21 metals, its reflectance near 633 nm missed the measured one by 4 percentage points in the median, but by 19 to 28 in copper, TiN and AuAl₂, and in an earlier test by 38 in VN."}, "notes": ["The spectrum is that of independent particles, without local fields or spin–orbit coupling. The free electrons' damping isn't calculated, but taken as 0.1 eV. The transitions between bands are smeared by 0.1 eV, and their lifetimes, which would smooth peaks and dips, are left out.", "A reflectance is a flat surface's at normal incidence, and the colour is that of its mirror reflection in daylight. They and ε are means over polarisations. The film is free-standing and has that mean ε, and the sunlight is AM1.5G. The sphere is far smaller than the wavelength, and a value for a range is a mean over photon energy.", "These are the figures of the magnetic order that is given, and can change much with that order. The plasma energy and colour can be far off if the moments are false.", "The lowest plasmon is taken as the first energy at which ε₁ rises through zero with an ε₂ under 2, or under 5 if that zero is sharp. The strongest peak of energy loss can lie far higher. Over 8 eV ε₁ often grazes zero, so the plasmon can be many eV wide, and another zero could have counted. Its energy hasn't been tested against measurement."], "caution": "The crystal's structure or ground state is in some doubt; see the notes after the results.", "structure": {"cell": {"a": 3.486, "c": 13.766}, "sites": [["Ni", "4c", 0, 0.5, 0], ["Ni", "4d", 0, 0.5, 0.25], ["Ni", "4e", 0, 0, 0.1235], ["Si", "4e", 0, 0, 0.3724]], "relaxed_in": "r²SCAN", "starting_structure": "a calculated one from the Alexandria database"}, "values": {"unscreened_plasma_energy_of_free_electrons_eV": 3.87, "least_unscreened_plasma_energy_over_polarisations_eV": 3.63, "polarisation_of_plasmon_and_onset": "along c", "lowest_plasmon_eV": 19.84, "interband_onset_eV": null, "reflectance_percent": {"450 nm": 59, "550 nm": 63, "633 nm": 64, "650 nm": 65}, "permittivity_at_633_nm": {"ε1": -8.9, "ε2": 24}, "interband_ε2": {"0.5 eV": 55, "0.75 eV": 52, "1 eV": 50, "1.25 eV": 42, "1.5 eV": 36, "2 eV": 23, "3 eV": 8.8, "5 eV": 8.5}, "plasmonic_quality_−ε1/ε2_at_633_nm": 0.38, "colour_CIELAB": {"L*": 84, "a*": -1, "b*": 4, "C*": 4}, "sunlight_absorbed_by_an_opaque_piece_percent": 36, "daylight_through_a_10_nm_film_percent": 21, "width_of_hyperbolic_range_eV": 0.0, "absorption_of_a_small_sphere_in_water_um2_per_um3": {"400 to 700 nm": 18, "700 to 1350 nm": 3.6}, "mean_interband_ε2_from_800_to_2500_nm": 47}, "ground_state": {"method": "r²SCAN", "program": "dft", "energy_above_hull_meV_per_atom": 50, "magnetic_order": "ferromagnetic", "kind_of_order_is_decided_in_this_method": false}, "notes_on_the_results": {"notes": ["The free electrons' plasma energy is 3.87 eV (3.6 across c and 4.3 along c). The plasmon is given for light polarised along c, where the crystal conducts best. That polarisation's ε₁ first rises through zero at 0.83 eV, but with an ε₂ of 55 that is too damped to count as a plasmon. The lowest zero that is sharp, or has little loss, is the plasmon at 19.84 eV.", "Up to 8 eV, the mean ε₂ of the transitions between bands has a local peak of 9.2 at 5.9 eV. For light polarised along c, the ε₂ of the transitions between bands is already over 1 at 0.3 eV, the lowest energy that is looked at, so no onset is given. A clear window, in which it stays under 1 just above the plasmon, is looked for only where the plasmon lies under 5 eV.", "At 633 nm, depending on the polarisation, it reflects 66% across c and 60% along c, a contrast of 6 points.", "Between 0.5 and 5 eV, a small sphere of it in water absorbs with its most prominent peak at 3.36 eV, where its cross-section for each volume is 51 μm² per μm³ and ε is −1.2 + 6.1i for the polarisation that absorbs most. The sphere's plasmon needs ε₁ near −3.5 and a small ε₂.", "From 0.91 eV to 1.40 eV, ε₁ is negative for one polarisation and positive for another, and that is the widest of several such stretches. But to count as hyperbolic it has to be larger in size than ε₂ in both, and no such range is 0.05 eV wide. Within that stretch it comes nearest at 1.08 eV, where ε is 7.5 + 45i across c and −17 + 59i along c.", "The remaining notes are on the crystal's structure and ground state.", "The crystal lies 50 meV per atom above another structure of this formula, one from the Materials Project in space group Pm-3m.", "The magnetic order is undecided, since the lowest states are too close to rank with confidence. DFT often gives a metal weak moments that the real one lacks, so this one's may not be real."]}, "run_times": {"this_property": ["r²SCAN single point with independent-particle optics (8 atoms, 1,125 k-points, 119 bands, k·p interpolation between the k-points, spin-polarised): 2.9 min on 4 vCPUs (AMD EPYC)."]}}